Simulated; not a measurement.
{"formula": "Ti3TeO8", "space_group": "P1", "property": "electric field gradients and quadrupole couplings", "method": {"name": "r²SCAN", "program": "dft", "known_error": "In our tests on 74 crystals, 83 quadrupole couplings of various elements lay typically 10% from the measured ones, and within 25% four times in five, though small ones can be far off."}, "notes": ["The gradients are for atoms at rest. Vzz is the tensor's principal value of largest size. A coupling is the size of eQVzz/h, for the isotope's tabulated quadrupole moment Q (Stone, IAEA, INDC(NDS)-0833, 2021). A site's number counts its element's sites in the structure's order.", "Spin–orbit coupling is left out, which can move the gradients at and beside Te. In our tests it moved some heavy elements' by next to nothing, and Bi's in Bi₂Se₃ by over half.", "The remaining notes are on the crystal's structure and ground state.", "In a wide-gap oxide of Ti, V, Nb, Ta, Mo or W, the gap in r²SCAN is typically 0 to 15% below the measured edge of absorption, by our tests."], "caution": "Some of these results are doubtful; see the notes after them.", "values": {"sites": {"Ti1": {"Vzz_1e21_V_per_m2": -1.93, "asymmetry": 0.68, "Vzz_axis": "at 58° to its shortest bond (to O)", "isotope": "49Ti", "quadrupole_coupling_size_MHz": 11.5, "highest_NQR_line_MHz": 2.35}, "Ti2": {"Vzz_1e21_V_per_m2": 2.8, "asymmetry": 0.63, "Vzz_axis": "at 58° to its shortest bond (to O)", "isotope": "49Ti", "quadrupole_coupling_size_MHz": 16.7, "highest_NQR_line_MHz": 3.43}, "Ti3": {"Vzz_1e21_V_per_m2": -2.44, "asymmetry": 0.64, "Vzz_axis": "at 20° to its shortest bond (to O)", "isotope": "49Ti", "quadrupole_coupling_size_MHz": 14.6, "highest_NQR_line_MHz": 2.99}, "Te": {"Vzz_1e21_V_per_m2": -46.0, "asymmetry": 0.07}, "O1": {"Vzz_1e21_V_per_m2": 1.47, "asymmetry": 0.46, "isotope": "17O", "quadrupole_coupling_size_MHz": 0.909, "highest_NQR_line_MHz": 0.262}, "O2": {"Vzz_1e21_V_per_m2": 1.75, "asymmetry": 0.44, "isotope": "17O", "quadrupole_coupling_size_MHz": 1.08, "highest_NQR_line_MHz": 0.314}, "O3": {"Vzz_1e21_V_per_m2": 1.57, "asymmetry": 0.38, "isotope": "17O", "quadrupole_coupling_size_MHz": 0.972, "highest_NQR_line_MHz": 0.284}, "O4": {"Vzz_1e21_V_per_m2": 10.9, "asymmetry": 0.1, "isotope": "17O", "quadrupole_coupling_size_MHz": 6.72, "highest_NQR_line_MHz": 2.01}, "O5": {"Vzz_1e21_V_per_m2": 5.62, "asymmetry": 0.12, "isotope": "17O", "quadrupole_coupling_size_MHz": 3.48, "highest_NQR_line_MHz": 1.04}, "O6": {"Vzz_1e21_V_per_m2": 10.9, "asymmetry": 0.21, "isotope": "17O", "quadrupole_coupling_size_MHz": 6.74, "highest_NQR_line_MHz": 2.0}, "O7": {"Vzz_1e21_V_per_m2": 1.47, "asymmetry": 0.87, "isotope": "17O", "quadrupole_coupling_size_MHz": 0.911, "highest_NQR_line_MHz": 0.246}, "O8": {"Vzz_1e21_V_per_m2": 6.1, "asymmetry": 0.19, "isotope": "17O", "quadrupole_coupling_size_MHz": 3.78, "highest_NQR_line_MHz": 1.12}}}, "structure": {"cell": {"a": 5.385, "b": 5.452, "c": 7.682, "alpha": 84.19, "beta": 85.38, "gamma": 76.59}, "sites": [["Ti", "1a", 0, 0, 0], ["Ti", "1a", 0.1795, 0.4974, 0.7524], ["Ti", "1a", 0.4777, 1.0038, 0.2561], ["Te", "1a", 0.7536, 0.4003, 0.4919], ["O", "1a", 0.0982, 0.1935, 0.8117], ["O", "1a", 0.0973, 0.678, 0.9435], ["O", "1a", 0.1498, 0.0395, 0.1947], ["O", "1a", 0.5214, 0.4858, 0.6837], ["O", "1a", 0.4903, 0.2165, 0.4125], ["O", "1a", 0.6211, 0.6725, 0.3305], ["O", "1a", 0.6591, 0.0794, 0.0567], ["O", "1a", 0.971, 0.624, 0.5826]], "relaxed_in": "r²SCAN", "starting_structure": "a calculated one from the Alexandria database"}, "ground_state": {"method": "r²SCAN", "program": "dft", "energy_above_hull_meV_per_atom": 137, "magnetic_order": "none"}, "notes_on_the_results": {"notes": ["Where the asymmetry is near 1, Vzz's sign and axis say little."]}, "run_times": {"this_property": ["r²SCAN single point with electric field gradients (12 atoms, 196 k-points): 14 s on 16 vCPUs (AMD EPYC)."]}}